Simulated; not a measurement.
{"formula": "Sr3Ca2Al5Sn", "space_group": "P-6m2", "property": "plasma frequency and Fermi velocity", "method": {"name": "r²SCAN", "program": "The DFT code and BoltzTraP2 26.3.1", "known_error": "In our tests on 28 metals, its plasma frequencies missed the measured ones by 13% in the median and were mostly too high, most of all in the magnets Fe and FeSn, at 1.7 and 2.6 times the measured."}, "notes": ["BoltzTraP2 interpolated the bands from 150 irreducible k-points. The sums over the Fermi surface are at 300 K, without spin–orbit coupling. The plasma frequency is Drude's, unscreened. All electrons are taken to have one mean free path λ, which isn't calculated. Correlations that make electrons heavier are left out."], "values": {"plasma_frequency_eV": 2.66, "rms_fermi_velocity_1e5_m_per_s": 4.53, "resistivity_times_mean_free_path_1e-16_ohm_m2": 33.4, "lowest_plasma_frequency_eV": 2.6, "highest_plasma_frequency_eV": 2.77, "resistivity_times_mean_free_path_along_best_axis_1e-16_ohm_m2": 33.2, "resistivity_times_mean_free_path_along_worst_axis_1e-16_ohm_m2": 33.5}, "structure": {"cell": {"a": 5.731, "c": 10.691}, "sites": [["Sr", "1a", 0, 0, 0], ["Sr", "2h", "1/3", "2/3", 0.3234], ["Ca", "2i", "2/3", "1/3", 0.1925], ["Al", "2g", 0, 0, 0.3037], ["Al", "3k", 0.8285, 0.1715, 0.5], ["Sn", "1c", "1/3", "2/3", 0]], "relaxed_in": "r²SCAN", "starting_structure": "a calculated one from the Open Quantum Materials Database"}, "ground_state": {"method": "r²SCAN", "program": "dft", "energy_above_hull_meV_per_atom": 61, "magnetic_order": "none"}, "notes_on_the_results": {"notes": ["The plasma frequency is 2.60 eV in the ab plane and 2.77 along c, with a root mean square of 2.66. On their own k-mesh, these sums have 0.36 states per eV and atom at the Fermi level.", "The resistivity times λ is 33.5 × 10⁻¹⁶ Ω m² in the ab plane and 33.2 along c, with a harmonic mean of 33.4."]}, "run_times": {"this_property": ["r²SCAN single point with band energies (11 atoms, 196 k-points, bands at 30 k-points): 22 s on 4 vCPUs (AMD EPYC).", "r²SCAN single point with band energies, 4 runs (11 atoms, 196 k-points): from 7 s (bands at 76 k-points) to 22 s (bands at 320 k-points) on 16 vCPUs (AMD EPYC), summing to 62 s.", "BoltzTraP2, band interpolation and Boltzmann transport, 3 runs (11 atoms, 4 bands): from 3 s (30 irreducible k-points) to 4 s (150 irreducible k-points) on 4 vCPUs (AMD EPYC), summing to 11 s.", "Together these used 19 vCPU-minutes."]}}